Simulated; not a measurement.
{"formula": "Sr2CrNbO6", "space_group": "C2/m", "property": "refractive index and optical absorption", "method": {"name": "r²SCAN+U by independent particles, moved to HSE06's gap, without excitons, local fields, phonons or spin–orbit coupling", "program": "dft", "known_error": "We have no test on magnets, and in our tests on 54 other crystals with direct gaps over 1.2 eV, it missed the refractive index measured below the gap by 3% on average."}, "notes": ["In a magnet one shift for all transitions is crude, and those within an ion's own shell, which colour many such crystals, are missing.", "The onsets share the error of HSE06's gap. In our tests on 44 magnetic insulators of 3d metals, HSE06 missed the measured gap, mostly an edge of absorption, by 0.7 eV on average, and was usually too wide.", "The remaining notes are on the crystal's structure and ground state.", "In our tests on oxides, the gap in r²SCAN with a U missed measured ones by 0.5 eV on average, and was about as often too wide as too narrow.", "r²SCAN+U can choose the wrong magnetic order, or give one to a crystal that really has none."], "values": {"refractive_index_at_long_wavelengths": 2.16, "electronic_permittivity": 4.67, "refractive_index_at_589_nm": 2.23, "refractive_index_at_589_nm_by_polarisation": {"nearly perpendicular to the bc plane": 2.22, "at 27° from b": 2.22, "at 26° from c": 2.24}, "birefringence_at_long_wavelengths": 0.012, "birefringence_at_589_nm": 0.015, "abbe_number": 24, "onset_of_direct_absorption_at_1_per_μm_eV": 4.35, "onset_above_band_gap_eV": 0.95, "onset_of_direct_absorption_at_10_per_μm_eV": 4.46, "direct_absorption_at_589_nm_per_μm": 0, "efficiency_of_an_ideal_solar_cell_0.5_μm_thick_by_direct_absorption_percent": 0.0}, "structure": {"cell": {"a": 9.654, "b": 5.572, "c": 5.594, "beta": 125.39}, "sites": [["Sr", "4i", 0.2503, 0, 0.7516], ["Cr", "2a", 0, 0, 0], ["Nb", "2d", 0, 0.5, 0.5], ["O", "4i", 0.2501, 0, 0.2887], ["O", "8j", 0.0198, 0.2499, 0.7696]], "relaxed_in": "r²SCAN+U (U = 1 eV on Cr)", "starting_structure": "a calculated one from the Alexandria database"}, "ground_state": {"method": "r²SCAN+U", "program": "dft", "energy_above_hull_meV_per_atom": 0, "magnetic_order": "antiferromagnetic"}, "notes_on_the_results": {"notes": ["Every transition is moved up by 1.17 eV, which makes the least direct gap 3.71 eV, as in HSE06. The band gap in HSE06 is 3.40 eV, and without phonons nothing is absorbed between the two.", "The transition across r²SCAN+U's least direct gap is weak: its Kane energy 2|p|²/m is 0.02 eV, as a mean over polarisations. That is summed over the 2 transitions within about 0.03 eV of the lowest. The first transition at that point whose mean Kane energy is 1 eV or more lies 0.87 eV higher.", "Direct absorption that is under 1 per μm, but can still matter in a thick piece, begins at the least direct gap of 3.71 eV.", "The polarisations' onsets lie close together: their spread, from where one reaches 1 per μm to where all do, is 0.03 eV.", "Up to 11 eV, the mean ε₂, smoothed by 0.1 eV, has peaks of 4.5 at 4.6 eV, 8.5 at 6.4 eV and 4.4 at 10.3 eV."]}, "run_times": {"this_property": ["HSE06 single point with band energies (20 atoms, 36 k-points, bands at 7 k-points, spin-polarised): 59 s on 16 vCPUs (AMD EPYC).", "r²SCAN+U single point with independent-particle optics, 2 runs (20 atoms, 150 k-points, spin-polarised): 91 s (1 k-point for the optics, 71 empty bands) and 23 min (96 empty bands, k·p interpolation between the k-points) on 16 vCPUs.", "Together these used 6.8 vCPU-hours."]}}